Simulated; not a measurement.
{"material": "amorphous SiO₂/largely crystalline HfO₂ with an oxide layer of 50% Ba and 50% La, at 3.6×10¹⁴ cations/cm²", "family": "thinner and thicker dipole layers between amorphous silica and largely crystalline hafnia", "design": {"dopant": "La", "codopant": "Ba", "share": 50, "cations": 4}, "added_cations_1e14_per_cm2": {"Ba": 1.81, "La": 1.81}, "method": "Learned potentials made this structure. NEP89 quenched the two films, and PET-MAD relaxed them, and then, with every mass set to 25 u, melted the middle of the stack at 5000 K, held it at 3200 K for 4.5 ps, cooled it to 1400 K in 9 ps and then to 100 K, and relaxed it. r²SCAN at 500 eV (PAW, Γ point, dipole correction) then relaxed it for up to 12 steps, towards 0.12 eV/Å. Atoms tagged 0 stayed where the potentials put them, and those tagged 2 moved as one body. The undoped stacks' and crystalline oxides' values were calculated beforehand in the DFT code, with the same PAW files. A threshold shift is the vacuum step of a blank, which is the same stack with a layer of HfO₂, less this stack's. The blank's layer has as many cations as this one. What HSE06 adds to the blank is taken from a blank with eight. No cell was tested for whether bonds still join the silica to the hafnia.", "check_against_measurements": "At this dose the method failed its check. With La, Al and Y, mean shifts from the blank were 0.165 V off, where predicting no shift gives 0.166, though the three came out in the measured order. From the stack with no layer, which wasn't the check's zero, they were 0.05 V off. The measured values were interpolated or scaled from other doses, and the other elements and quantities are unchecked at this one. No measured shift was compared for Ba. Measured with La alone, in other stacks: −55 mV for each 10¹⁴/cm² (Suarez-Segovia et al., IEEE Electron Device Letters), and −0.35 V from a cap of unknown dose (Sato et al., VLSI Symposium 2008).", "limits": "There is no silicon channel, gate metal or fixed charge, and the layer was put at the interface by hand. The potentials have no explicit long-range electrostatics. PET-MAD's energies favour large dipoles more than r²SCAN's do, so it probably exaggerates differences between layers. The slab's free faces can set its gap. The melt's height is fixed by an assumed volume for each oxide, which the added thickness mostly repeats.", "note": "This is one small glass. Its step scatters from glass to glass by 0.6 to 1.2 V, depending on the layer, so only the mean of many is a prediction. A state's shares are as the DFT code divides it among the atoms, and another division would give other shares.", "zero_of_the_shifts": "The blank only adds HfO₂ to HfO₂, which should shift nothing, yet its vacuum step lies 0.21 ± 0.05 V from that of the stack with no layer, for an unknown cause. So the zero of these shifts is unsure by about that much, and those from the blank were mostly more negative than the measured ones.", "threshold_shift_of_all_cells_V": {"mean": -0.642, "standard_error": 0.069, "cells": 128, "mean_from_the_stack_with_no_layer": -0.429}, "r2SCAN": {"vacuum_step_hafnia_less_silica_eV": -0.676, "slab_gap_eV": 4.191, "highest_filled_state_shares": {"O": 0.96, "Si": 0.0, "Hf": 0.04, "La": 0.0, "Ba": 0.0}, "lowest_empty_state_shares": {"O": 0.41, "Si": 0.01, "Hf": 0.49, "La": 0.08, "Ba": 0.01}, "threshold_shift_V": -0.894, "largest_force_left_eV_per_angstrom": 0.104, "dopants": {"Ba": {"effective_coordination_number": 5.33, "oxygen_bond_angstrom": 2.826, "share_of_its_oxygens_on_Si": 0.58, "share_of_its_oxygens_on_Hf": 0.67}, "La": {"effective_coordination_number": 4.83, "oxygen_bond_angstrom": 2.398, "share_of_its_oxygens_on_Si": 0.33, "share_of_its_oxygens_on_Hf": 0.75}}, "Si_O_Si_bridges": 43, "oxygens_on_one_Si": 10, "O_O_bonds": 0}, "structure_from_the_learned_potentials": {"cell_angstrom": [10.5, 10.5, 28.0], "elements": "O O O O O Si Si O O O O O O O Si O O Si O O O Si Si Si Si O O Si O O O Si O Si O O O O O O O Si O O O Si O Si O O Si Si O O Si O Si O O Si Si O O O Si O Si O O Si O Si Hf Hf Hf Hf Hf O O O O Hf O O Hf O Hf Hf Hf O O O O Hf O Hf O O O O O O O O O O O O O O O Hf Hf O Hf O Hf O O O Hf O Hf O O O O Hf O Hf O Hf Hf Hf O O O O O O O O O Hf O O O La O Ba Ba O La", "tags": "111011110011111000011110100010110000011011011000010000010010110001100001212121212122212122111222111222212211211212212212111122111111212212212211111111111", "positions_angstrom": [[5.3, 7.409, 11.41], [3.031, 8.615, 10.808], [2.142, 4.573, 10.024], [6.349, 4.383, 5.735], [7.064, 8.886, 9.372], [4.459, 8.81, 11.582], [1.499, 5.217, 11.362], [1.956, 3.825, 15.167], [3.03, 7.819, 6.087], [0.044, 4.913, 8.465], [10.245, 0.371, 9.827], [8.584, 2.972, 12.241], [5.126, 10.226, 11.09], [4.012, 2.056, 10.036], [3.784, 8.265, 14.562], [4.617, 9.996, 6.256], [5.6, 1.878, 5.741], [1.66, 4.864, 8.522], [2.139, 3.711, 7.489], [8.525, 6.584, 19.112], [7.922, 7.248, 11.342], [7.669, 4.184, 12.885], [2.533, 9.291, 9.375], [7.954, 4.515, 5.999], [6.56, 6.467, 10.97], [3.749, 8.804, 8.436], [10.024, 2.492, 7.421], [2.183, 3.877, 5.868], [8.18, 9.784, 11.841], [4.959, 3.397, 7.814], [1.035, 10.331, 12.172], [9.821, 3.143, 11.216], [3.728, 3.622, 5.439], [8.817, 10.15, 6.135], [9.662, 0.844, 5.404], [1.021, 2.878, 5.273], [1.15, 9.013, 8.434], [5.007, 1.779, 12.702], [6.462, 6.392, 9.327], [2.187, 6.271, 7.926], [10.45, 4.58, 11.709], [5.061, 1.405, 11.17], [5.723, 0.973, 8.214], [9.572, 8.457, 9.95], [2.254, 0.315, 9.882], [6.803, 7.678, 8.286], [1.872, 5.429, 5.46], [10.202, 9.527, 8.918], [5.679, 7.827, 7.117], [4.711, 8.833, 15.835], [5.149, 3.364, 6.187], [10.038, 2.383, 5.793], [9.385, 9.998, 7.636], [8.171, 4.303, 7.615], [5.798, 0.552, 6.632], [6.309, 2.185, 10.31], [9.48, 3.697, 8.363], [8.848, 3.365, 5.253], [0.639, 2.222, 11.298], [4.233, 8.568, 6.922], [8.103, 8.74, 10.661], [9.108, 3.159, 9.799], [7.244, 10.468, 6.252], [8.555, 5.945, 5.483], [9.135, 7.288, 6.202], [2.186, 4.659, 12.698], [5.27, 2.306, 9.003], [8.223, 7.359, 7.561], [0.26, 7.228, 6.38], [1.817, 6.752, 6.415], [8.934, 8.699, 5.4], [0.972, 0.688, 10.839], [0.663, 1.45, 22.311], [9.816, 4.849, 18.557], [3.258, 3.201, 21.226], [1.49, 7.93, 18.877], [8.506, 6.701, 21.203], [8.393, 3.231, 19.018], [2.141, 4.949, 20.93], [9.952, 3.128, 15.116], [7.386, 4.952, 20.918], [4.054, 1.499, 18.526], [4.628, 3.205, 22.699], [7.071, 10.195, 22.736], [5.923, 1.449, 22.322], [2.421, 8.594, 17.21], [3.259, 6.702, 21.223], [8.061, 3.717, 15.719], [8.504, 10.2, 21.202], [1.815, 3.198, 22.747], [7.836, 7.94, 16.591], [0.335, 6.351, 14.398], [7.229, 7.175, 14.294], [5.923, 4.95, 22.319], [9.873, 3.2, 22.678], [0.667, 4.948, 22.313], [5.6, 7.237, 17.834], [3.289, 7.017, 19.091], [9.051, 5.317, 16.617], [4.668, 1.457, 20.74], [4.668, 8.451, 20.739], [7.072, 6.701, 22.734], [1.814, 6.701, 22.74], [7.773, 1.913, 16.495], [7.387, 8.45, 20.915], [9.915, 1.454, 20.721], [0.44, 3.382, 17.915], [5.567, 0.028, 18.06], [9.916, 8.454, 20.723], [0.736, 6.223, 18.574], [6.886, 3.347, 14.042], [5.924, 8.448, 22.318], [8.964, 6.869, 15.154], [7.071, 3.202, 22.736], [0.667, 8.452, 22.31], [4.264, 6.699, 14.677], [3.256, 10.204, 21.222], [4.627, 10.204, 22.694], [10.377, 8.698, 17.703], [1.812, 10.201, 22.743], [5.988, 6.955, 15.827], [9.843, 8.678, 14.81], [4.393, 8.834, 18.006], [8.229, 10.262, 19.015], [9.874, 6.702, 22.677], [4.627, 6.702, 22.699], [3.382, 3.298, 19.149], [8.52, 8.394, 18.346], [4.374, 8.974, 13.203], [0.501, 4.483, 13.984], [5.731, 2.676, 18.288], [7.361, 1.564, 18.393], [8.504, 3.201, 21.203], [1.224, 2.454, 16.416], [2.14, 1.453, 20.928], [9.915, 4.949, 20.725], [6.291, 4.993, 16.198], [2.142, 8.454, 20.929], [4.666, 4.955, 20.74], [3.182, 10.148, 19.126], [9.871, 10.206, 22.676], [7.387, 1.45, 20.924], [3.038, 1.739, 16.872], [0.891, 9.272, 15.958], [6.712, 5.046, 11.845], [8.695, 5.039, 13.854], [0.6, 0.631, 15.946], [0.348, 8.302, 12.571], [2.203, 8.616, 14.512], [4.259, 3.948, 14.018], [7.0, 0.333, 13.783], [1.259, 6.76, 11.268], [4.924, 4.917, 18.474]]}, "structure_after_r2SCAN": {"cell_angstrom": [10.5, 10.5, 28.0], "elements": "O O O O O Si Si O O O O O O O Si O O Si O O O Si Si Si Si O O Si O O O Si O Si O O O O O O O Si O O O Si O Si O O Si Si O O Si O Si O O Si Si O O O Si O Si O O Si O Si Hf Hf Hf Hf Hf O O O O Hf O O Hf O Hf Hf Hf O O O O Hf O Hf O O O O O O O O O O O O O O O Hf Hf O Hf O Hf O O O Hf O Hf O O O O Hf O Hf O Hf Hf Hf O O O O O O O O O Hf O O O La O Ba Ba O La", "tags": "111011110011111000011110100010110000011011011000010000010010110001100001212121212122212122111222111222212211211212212212111122111111212212212211111111111", "positions_angstrom": [[5.195, 7.498, 11.399], [2.935, 8.654, 10.771], [2.074, 4.646, 10.065], [6.349, 4.383, 5.735], [7.038, 8.927, 9.327], [4.32, 8.865, 11.595], [1.357, 5.277, 11.389], [1.49, 4.139, 15.313], [3.03, 7.819, 6.087], [0.044, 4.913, 8.465], [10.219, 0.374, 9.814], [8.44, 3.088, 12.245], [5.051, 10.26, 11.129], [3.96, 2.075, 10.008], [3.353, 8.44, 14.542], [4.617, 9.996, 6.256], [5.6, 1.878, 5.741], [1.66, 4.864, 8.522], [2.139, 3.711, 7.489], [7.803, 6.837, 19.034], [7.807, 7.315, 11.323], [7.454, 4.292, 12.812], [2.516, 9.339, 9.346], [7.954, 4.515, 5.999], [6.432, 6.545, 10.947], [3.749, 8.804, 8.436], [10.024, 2.492, 7.421], [2.183, 3.877, 5.868], [8.189, 9.818, 11.803], [4.959, 3.397, 7.814], [1.026, 10.413, 12.142], [9.692, 3.198, 11.219], [3.728, 3.622, 5.439], [8.817, 10.15, 6.135], [9.662, 0.844, 5.404], [1.021, 2.878, 5.273], [1.15, 9.013, 8.434], [4.847, 1.813, 12.717], [6.385, 6.438, 9.309], [2.187, 6.271, 7.926], [10.28, 4.669, 11.631], [4.97, 1.441, 11.192], [5.723, 0.973, 8.214], [9.529, 8.462, 9.929], [2.21, 0.375, 9.824], [6.803, 7.678, 8.286], [1.872, 5.429, 5.46], [10.202, 9.527, 8.918], [5.679, 7.827, 7.117], [4.246, 9.03, 15.813], [5.149, 3.364, 6.187], [10.038, 2.383, 5.793], [9.385, 9.998, 7.636], [8.171, 4.303, 7.615], [5.798, 0.552, 6.632], [6.248, 2.179, 10.344], [9.48, 3.697, 8.363], [8.848, 3.365, 5.253], [0.514, 2.276, 11.285], [4.233, 8.568, 6.922], [8.053, 8.783, 10.619], [9.033, 3.15, 9.775], [7.244, 10.468, 6.252], [8.555, 5.945, 5.483], [9.135, 7.288, 6.202], [1.925, 4.71, 12.785], [5.247, 2.297, 9.009], [8.223, 7.359, 7.561], [0.26, 7.228, 6.38], [1.817, 6.752, 6.415], [8.934, 8.699, 5.4], [0.937, 0.758, 10.811], [-0.103, 1.692, 22.234], [9.159, 5.143, 18.52], [2.492, 3.442, 21.149], [0.906, 8.263, 18.768], [7.74, 6.942, 21.126], [7.677, 3.507, 18.94], [1.375, 5.191, 20.853], [9.516, 3.386, 15.11], [6.62, 5.193, 20.841], [3.38, 1.696, 18.467], [3.862, 3.446, 22.622], [6.304, 10.436, 22.659], [5.156, 1.69, 22.245], [1.88, 8.808, 17.088], [2.492, 6.944, 21.146], [7.58, 3.916, 15.692], [7.738, 10.442, 21.125], [1.049, 3.44, 22.67], [7.325, 8.169, 16.517], [-0.056, 6.596, 14.42], [6.74, 7.313, 14.24], [5.157, 5.192, 22.242], [9.107, 3.442, 22.601], [-0.099, 5.189, 22.236], [4.995, 7.394, 17.783], [2.619, 7.243, 19.015], [8.492, 5.584, 16.547], [3.902, 1.698, 20.664], [3.902, 8.692, 20.662], [6.306, 6.942, 22.657], [1.047, 6.942, 22.663], [7.217, 2.129, 16.462], [6.621, 8.691, 20.838], [9.149, 1.695, 20.644], [-0.22, 3.648, 17.923], [4.899, 0.224, 18.09], [9.15, 8.696, 20.646], [0.002, 6.589, 18.567], [6.605, 3.513, 13.952], [5.158, 8.689, 22.241], [8.498, 7.101, 15.068], [6.305, 3.443, 22.659], [-0.099, 8.693, 22.233], [3.756, 6.858, 14.719], [2.49, 10.445, 21.145], [3.861, 10.445, 22.617], [9.826, 9.033, 17.576], [1.046, 10.442, 22.666], [5.505, 7.102, 15.806], [9.352, 8.926, 14.674], [3.811, 9.016, 17.962], [7.548, 10.485, 18.931], [9.108, 6.943, 22.6], [3.861, 6.944, 22.622], [2.661, 3.499, 19.064], [7.999, 8.645, 18.286], [4.076, 9.028, 13.189], [0.148, 4.736, 13.994], [5.044, 2.87, 18.185], [6.705, 1.811, 18.344], [7.738, 3.443, 21.126], [0.629, 2.735, 16.436], [1.374, 1.694, 20.851], [9.149, 5.19, 20.648], [5.756, 5.119, 16.121], [1.376, 8.696, 20.852], [3.9, 5.197, 20.663], [2.446, 10.334, 19.04], [9.105, 10.448, 22.599], [6.62, 1.691, 20.848], [2.468, 1.955, 16.763], [0.39, 9.542, 15.842], [6.533, 5.098, 11.724], [8.387, 5.265, 13.749], [0.068, 0.894, 15.859], [0.124, 8.435, 12.524], [1.794, 8.874, 14.449], [3.88, 3.813, 14.211], [6.916, 0.268, 13.791], [1.14, 6.829, 11.345], [4.24, 5.109, 18.407]]}, "run_times": ["melt and quench of 2 cells with the learned potential PET-MAD, 64 runs (153 atoms): 1,863 to 4,908 s each on 4 vCPUs (AMD EPYC, Intel Xeon).", "r²SCAN relaxation, 128 runs (153 atoms): 119 to 816 s each on 16 vCPUs (AMD EPYC, Intel Xeon).", "HSE06 single point, 4 runs (153 atoms): 329 to 444 s each on 16 vCPUs (AMD EPYC)."]}